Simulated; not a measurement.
{"property": "adsorption energy", "adsorbate": "SnI4", "adsorbate_name": "tin tetraiodide", "adsorbate_formula": "I4Sn", "surface": "bare Cu(111)", "series": ["Adsorption of compounds of Sn on bare Cu(111), changing the ligands", "Adsorption of the compounds MI4 on bare Cu(111), changing the central atom M", "Adsorption of SnI4 on the metals, nitrides and oxides that meet in selective deposition, changing the surface"], "definition": "The energy of the slab with one adsorbate, less those of the relaxed clean slab and the free adsorbate, so that a negative one means binding. It has no zero-point, thermal or spin–orbit term.", "method": "Plane-wave PAW DFT in our DFT code, with a dipole correction and Gaussian smearing of 0.2 eV, extrapolated to none. r²SCAN+rVV10 relaxed the slabs at a cutoff of 570 eV with a shifted 2×2 mesh, and their energies are single points with a shifted 4×4 mesh. rev-vdW-DF2 and vdW-DF2 each relaxed the lowest structure and its references again, with no search of its own (so a looser form may be lower in it) and with the slab scaled to its own lattice, at 510 eV (570 for vdW-DF2). VASP 6.6.1 repeated the main single points at 600 eV, from two starts of the spins and with a free moment. Its slabs had real-space projectors, and each of their starts began with a rough run in RPBE. The free adsorbate is in a box, at Γ with 0.01 eV of smearing. Our DFT code's cutoffs are the middle of a smooth edge, and its single points have its search for lower electronic states. The slab's runs have no spin.", "slab": "The slab was cut from the bulk crystal, with 4 atomic layers. The lowest 2 are held at the bulk's places. Its cell has 64 Cu, and one adsorbate on one side, which is 1.14 per nm².", "search": "The learned potential PET-MAD with D3 and another learned potential proposed poses from 208 starts and 48 further moves. DFT took a few steps in 9 trials, and went on to relax 4. The search was for the whole molecule, and didn't look for its reactions, whose products may lie much lower. Starts were put in contact, so a barrier may lie between the gas and a structure here.", "known_errors": "Against 21 measured energies of atoms, CH₃, CO and NO on late transition metals, most at a higher coverage than ours, r²SCAN+rVV10 failed our check. It missed them by 0.55 eV on average (23% of their mean), always binding too strongly, and changes between like cases by 0.14 eV (38%). The other methods' errors in the energies were 20% in rev-vdW-DF2, 8% in vdW-DF2 and 8% in RPBE. For CO and NO alone r²SCAN+rVV10's error was 51%, and it put CO on another site on 4 of 5 metals where it is measured on top. None of those adsorbates had Sn. Against the RPA on its own structures, on Cu, Ru, Mo and TiN, r²SCAN+rVV10 bound molecules more strongly by 0.42 eV on average (44%, in 38 cases), and atoms and radicals by 0.45 eV (12%, in 17). rev-vdW-DF2 did so by 21% and 13%. In 70 random cases, two searches that were at least as thorough as this one differed by over 0.05 eV in five (by up to 1.2 eV, or about 50%), and in a sixth only one of them found a minimum with the molecule whole. So a lower structure is missed in a few per cent or more. In 25 cases, 1.3 to 2 times the area moved the energy by 0.02 eV on average (1%), and 0.19 at most. On ten metallic faces two more held layers moved CO's and O's energies by 0.06 eV on average (2%), and by 0.13 at most.", "outcome": "No start stayed whole when DFT relaxed it, even one that began with no bond to the surface, so there is no value for the whole adsorbate. The rest is for the lowest product of those starts or of the same at other sites, which needn't be the lowest that there is.", "energy_of_that_product_eV": {"r²SCAN+rVV10": -5.41, "rev-vdW-DF2": -4.75, "vdW-DF2": -3.13, "r²SCAN+rVV10 in VASP": -5.37}, "agreement": "The 3 functionals agree on the sign. They span 2.28 eV, or 42% of r²SCAN+rVV10's value.", "in_r²SCAN+rVV10": {"geometry": {"about": "A bond here is a distance within 0.4 Å of the sum of two covalent radii, or 0.3 Å with H.", "binding": "It is split into I2Sn (bonded to the surface's Cu) and 2 × I (bonded to the surface's Cu). Within the adsorbate 2 I–Sn bonds opened.", "bonds_to_the_surface": {"adsorbate Sn (which had bonds to 4 I) to surface Cu": {"ang": [2.58, 2.88, 2.89], "bond_index_ICOBI": [0.38, 0.19, 0.19]}, "adsorbate I (which had bonds to 1 Sn) to surface Cu": {"ang": [2.69, 2.71, 2.72, 2.72, 2.73, 2.74, 2.74, 2.74, 2.75, 2.75, 2.76, 2.77], "bond_index_ICOBI": [0.16, 0.15, 0.16, 0.15, 0.15, 0.14, 0.14, 0.14, 0.14, 0.15, 0.11, 0.11]}}, "height_of_its_lowest_Sn_over_the_outermost_Cu_ang": 2.31, "its_most_changed_bonds_free_and_adsorbed_ang": {"I–Sn": [[2.676, 3.236], [2.676, 3.235]]}, "largest_move_in_the_slab_but_for_H_ang": {"Cu": 0.09}, "shortest_distance_to_its_periodic_images_ang": 4.3}, "rVV10's_term_within_the_whole_eV": -1.18, "bader_charges_e": {"net_on_the_adsorbate's_atoms": -0.74, "at_its_closest_bonds_before_and_after": {"adsorbate I (which had bonds to 1 Sn)": [-0.33, -0.35], "adsorbate Sn (which had bonds to 4 I)": [1.3, 0.65], "surface Cu": [-0.03, -0.14]}}, "dipole_of_the_free_adsorbate_debye": 0.01, "work_function_clean_and_covered_eV": [4.93, 4.48], "d_band_centre_of_the_clean_site_from_the_fermi_level_eV": {"Cu": -2.61}, "other_relaxed_structures": [{"binding": "It is split into I2Sn (bonded to the surface's Cu) and 2 × I (bonded to the surface's Cu). Within the adsorbate 2 I–Sn bonds opened.", "energy_from_the_same_zero_eV": -5.31}], "structure": {"about": "In Å, from the slab's nearest atom, with z along the outward normal.", "cell_ang": [[10.07, 0.0, 0.0], [-5.035, 8.721, 0.0], [0.0, 0.0, 27.0]], "adsorbate": ["Sn 0.01 0.91 2.41", "I -2.54 2.92 2.45", "I -2.59 -1.47 2.42", "I 2.54 -1.50 2.42", "I 2.56 2.89 2.45"], "nearest_atoms_of_the_slab": ["Cu 0.00 0.00 0.00", "Cu -3.79 -2.20 0.12", "Cu 3.79 -2.19 0.11", "Cu 1.25 -2.20 0.13", "Cu -2.52 -0.01 0.12", "Cu 3.79 2.17 0.12", "Cu 2.52 -0.01 0.12", "Cu -2.52 4.36 0.12", "Cu -3.79 2.17 0.13", "Cu 2.52 4.35 0.12", "Cu -1.25 -2.19 0.12", "Cu -1.24 2.17 0.13", "Cu 1.25 2.17 0.13", "Cu -5.03 0.00 0.07", "Cu 5.03 4.36 0.06", "Cu 0.00 4.36 0.05"]}}, "as_the_other_functionals_relaxed_it": {"rev-vdW-DF2": {"lattice_longer_by_percent": 1.3, "bond_from_its_Sn_to_Cu_ang": 2.61}, "vdW-DF2": {"lattice_longer_by_percent": 5.4, "bond_from_its_Sn_to_Cu_ang": 2.78}}, "orbital_levels_from_the_vacuum_eV": {"about": "An empty level within 1.2 eV of the vacuum is left out.", "r²SCAN+rVV10": {"free_adsorbate": {"highest_filled": -7.09, "lowest_empty": -4.25}}}, "runs_below": "They are those on the slab with its adsorbate, and any that ran out of memory. The references' had like inputs, and are left out with their warnings. The first steps were stopped after six on purpose, which our DFT code can call a failure.", "run_times": ["relaxations with a learned potential, and not DFT (69 atoms): 27 s on one shared H100.", "search for poses with the learned potential PET-MAD-S 1.6.0 and D3 (69 atoms): 1,497 s on 16 vCPUs (AMD EPYC).", "r²SCAN+rVV10 first steps from several poses in our DFT code, 4 runs (69 atoms): 385 to 1,167 s each on 8 vCPUs (AMD EPYC, Intel Xeon).", "r²SCAN+rVV10 relaxation in our DFT code, 2 runs (69 atoms): 570 to 1,106 s each on 8 vCPUs (AMD EPYC).", "r²SCAN+rVV10 single point in our DFT code, 2 runs (69 atoms): 229 to 612 s each on 16 vCPUs (AMD EPYC).", "rev-vdW-DF2 relaxation in our DFT code (69 atoms): 83 s on 8 vCPUs (AMD EPYC).", "rev-vdW-DF2 single point in our DFT code (69 atoms): 78 s on 16 vCPUs (Intel Xeon).", "vdW-DF2 relaxation in our DFT code (69 atoms): 244 s on 8 vCPUs (AMD EPYC).", "vdW-DF2 single point in our DFT code (69 atoms): 90 s on 16 vCPUs (AMD EPYC)."]}